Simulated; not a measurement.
{"step": "acac* → CH3CCHC(CH3)O* + O*", "abbreviations": {"acac": "acetylacetonate, C5H7O2"}, "face": "CoAl(110)", "about": "Part of a network of reactions for the thermal atomic layer deposition of CoAl on itself. The slab was cut from the crystal at rev-vdW-DF2's lattice (a = 2.839 Å), and is 6.2 Å thick, with its lowest 50% of atoms held and Al and Co outermost. It's the face that NiAl and RhAl have lowest in rev-vdW-DF2, and its surface energy is 5% above that of CoAl's own lowest, (210), at the middle of the film's range of chemical potentials. In rev-vdW-DF2's tests of this slab with Cl, CO and an adatom, a finer k-mesh than the energies' moved an energy of adsorption by up to 0.02 eV (0.8%), a wider cell (where the site was the same) by 0.006 eV (0.3%), and more held layers by 0.04 eV (1.9%), where the percentages are of those energies' mean size. The clean slab has no moment in rev-vdW-DF2, but r²SCAN+rVV10 has a magnetic state that is 41 meV an atom lower, which isn't used.", "method": "Plane-wave PAW DFT in our DFT code. rev-vdW-DF2 made the structures and vibrations, from starts that learned potentials proposed, and r²SCAN+rVV10, optB88-vdW and RPBE are single points on those structures. optB88-vdW is close kin to rev-vdW-DF2, so their agreement shows little, and RPBE has no dispersion, so it binds large fragments too weakly. A star marks what is adsorbed. Each fragment is alone in its cell on a clean face, where a film that grows is crowded and rough. Energies are electronic, with no zero-point energy unless they say so. The slab is Al32Co32, with its lowest 32 atoms held, in a cell of 0.91 nm² by 22.5 Å, with a dipole correction. Its k-mesh is 2×2 shifted for structures and 3×3 shifted for energies, which are extrapolated from a Gaussian smearing of 0.2 eV. Each energy had a search for lower electronic states. rev-vdW-DF2's also tested for a magnet, and the other methods have spin only where it found one. Wavenumbers are with the slab held still, so by the reduced mass the stretch of a bond to one of its atoms is too low, by up to about half where that atom is much the lighter. Reactants and products are each at their lowest found, and apart, from runs that aren't among those timed here. Atoms count as bonded within 1.22 times the sum of their covalent radii plus 0.1 Å, and hollows of different stacking aren't told apart.", "search": "The learned potential PET-MAD began 18 scans and 40 guesses with the bonds half made, and refined the lowest, which it also tried at 24 other places. Another learned potential climbed from 32 copies of the lowest tops. DFT tried 3 of the lowest paths, and a lower one may exist. Moves between sites and conformers are taken to be faster than the step. One calculator jumped between all these structures, which is the likely cause of any warning on its trajectory's energy.", "known_errors": ["Against 15 barriers of small molecules on Ru, Rh, Ir and NiAl, derived from measurements (three are those of functionals that match molecular beams, one of them RPBE), the mean absolute error was 0.41 eV (46% of the mean size) in rev-vdW-DF2, 0.50 (55%) in r²SCAN+rVV10, 0.35 (39%) in optB88-vdW and 0.16 (18%) in RPBE. On average rev-vdW-DF2 put the 7 from the gas 0.56 eV (77%) too low, the 5 splittings on the surface 0.29 eV (31%) too low and the 3 recombinations 0.28 eV (22%) too high. In rev-vdW-DF2, 29 differences between them of over 0.2 eV (0.87 on average) were 58% off, and 86% had the right sign. So rev-vdW-DF2 missed our pass mark (0.2 eV and 25%, with differences under 50% off and 85% right in sign). RPBE met it. Trends between faces are barely tested. No measured case had a halogen, a precursor or a large ligand, or was on Mo or a silicide.", "A random 162 steps were searched again on PET-MAD alone, about three times as hard and from another seed. In rev-vdW-DF2 its top was over 0.1 eV lower (about 14% of a typical barrier) in 24, and that much higher in 11. Only 10 of the lower ones were converged saddles that lead to the products, and those were at most 0.5 eV lower.", "As a test of the program alone, VASP made r²SCAN+rVV10 single points on the same structures for 1099 steps of smaller fragments without spin. Its barriers differed from our DFT code's by a mean 0.004 eV (0.6% of their mean size), and by at most 0.03."], "outcome": "The top is a saddle that was converged on DFT's forces, with a negative curvature along its mode. DFT relaxations from its two sides gave the structures before and after it. Those could stop at 0.05 eV/Å, so either may be a shelf and no true minimum.", "top_above_the_reactants_eV": {"rev-vdW-DF2": 0.57, "r²SCAN+rVV10": 0.65, "optB88-vdW": 0.45, "RPBE": 0.53, "range": "0.20 eV, 36% of their mean size (0.20 eV without RPBE)"}, "reaction_energy_eV": {"rev-vdW-DF2": -0.28, "r²SCAN+rVV10": -0.36, "optB88-vdW": -0.37, "RPBE": -0.24, "range": "0.13 eV, 42% of their mean size (0.09 eV without RPBE)", "signs": "agree"}, "rates": {"about": "By transition-state theory, at kT/h over the highest in free energy of the top and the two sides, with no tunnelling, diffusion or count of equivalent paths. Where two fragments meet, a constant is per site, and is to be multiplied by both coverages. The adsorbate's atoms vibrate harmonically on a rigid slab, with imaginary modes and those under 50 cm⁻¹ raised to that, which understates the entropy of what is loosely bound.", "°C": [200, 300, 400], "forward": {"rev-vdW-DF2_zero_point_change_to_the_top_eV": -0.05, "rev-vdW-DF2_prefactor_over_the_top_at_300_°C_per_s": "1.1e+13", "log10_rate_constant_per_s": {"rev-vdW-DF2": [7.5, 8.5, 9.3], "r²SCAN+rVV10": [6.7, 7.8, 8.6], "optB88-vdW": [8.8, 9.6, 10.1], "RPBE": [7.9, 8.9, 9.5], "range": [2.1, 1.8, 1.5], "range_without_RPBE": [2.1, 1.8, 1.5]}}, "backward": {"rev-vdW-DF2_zero_point_change_to_the_top_eV": 0.0, "rev-vdW-DF2_prefactor_over_the_top_at_300_°C_per_s": "8.8e+12", "log10_rate_constant_per_s": {"rev-vdW-DF2": [3.9, 5.5, 6.7], "r²SCAN+rVV10": [2.2, 4.1, 5.4], "optB88-vdW": [4.3, 5.8, 6.9], "RPBE": [4.8, 6.2, 7.2], "range": [2.6, 2.1, 1.8], "range_without_RPBE": [2.1, 1.7, 1.5]}}}, "in_rev-vdW-DF2": {"apart": {"acac*": "C to 1 Co (×2); O to 1 Al and 1 Co (×2); C to 1 Al and 1 Co", "CH3CCHC(CH3)O*": "C to 2 Al and 1 Co; C to 1 Al and 1 Co; C to 1 Co; O to 1 Al and 1 Co", "O*": "O to 2 Al and 1 Co"}, "along_the_path": {"before": {"eV_against_the_top_on_the_structures_mesh": -0.44, "parting_C9–O14_Å": 1.41, "bonded": "C to 1 Co (×3); O to 1 Al; O to 2 Al and 1 Co"}, "top": {"eV_against_the_top_on_the_structures_mesh": 0.0, "parting_C9–O14_Å": 1.76, "bonded": "C to 1 Co; O to 1 Al; C to 1 Al and 1 Co (×2); O to 2 Al"}, "after": {"eV_against_the_top_on_the_structures_mesh": -0.75, "parting_C9–O14_Å": 2.87, "bonded": "C to 1 Co (×3); O to 1 Al; O to 2 Al and 1 Co"}}, "at_the_top": {"bonds_to_the_slab_Å": {"C5–Co(s)": [2.13], "O6–Al(s)": [1.82], "C7–Co(s)": [2.1], "C7–Al(s)": [2.36], "C9–Co(s)": [1.92], "C9–Al(s)": [2.46], "O14–Al(s)": [1.89, 1.9]}, "own_bonds_Å": {"C1–C5": 1.51, "C5–O6": 1.36, "C5–C7": 1.45, "C7–C9": 1.5, "C9–C10": 1.5, "C9–O14": 1.76}, "bader_charge_e": -2.29, "bader_charges_e": {"C1": 0.03, "C5": 0.49, "O6": -1.29, "C7": -0.29, "C9": -0.04, "C10": 0.04, "O14": -1.35}, "work_function_eV": {"clean": 5.0, "with_it": 4.53}, "d_band_centre_of_the_bonded_atoms_when_clean_eV": -0.72, "largest_move_of_a_slab_atom_Å": 0.25, "wavenumbers_cm-1": "331i 102 120 147 177 189 242 251 260 297 326 354 409 444 472 510 587 606 819 892 907 961 987 999 1055 1126 1143 1241 1318 1335 1351 1408 1413 1415 1429 2909 2912 2924 2978 2982 2999 3025", "structure_Å": "C1 0.00 0.00 2.95; H2 -1.10 0.06 2.90; H3 0.33 0.28 3.97; H4 0.31 -1.04 2.78; C5 0.67 0.93 1.97; O6 2.02 0.79 1.92; C7 0.06 2.22 1.73; H8 -0.88 2.38 2.31; C9 0.89 3.45 1.55; C10 1.52 3.99 2.81; H11 2.27 3.25 3.13; H12 2.03 4.94 2.64; H13 0.77 4.10 3.61; O14 -0.34 4.65 1.18; Co(s) -0.05 1.09 -0.03; Al(s) 2.55 0.99 0.20; Al(s) -0.96 3.37 -0.08; Co(s) 1.70 3.28 -0.18; Al(s) 0.79 5.60 0.01"}}, "run_times": ["a search for a fragment's poses with the learned potential PET-MAD (78 atoms): 763 s on 16 vCPUs (AMD EPYC).", "a search for a step's saddles with the learned potential PET-MAD (78 atoms): 664 s on 16 vCPUs (AMD EPYC).", "rev-vdW-DF2 search for a saddle and its ends in our DFT code, with the learned potential PET-MAD choosing the steps (78 atoms): 534 s on 16 vCPUs (AMD EPYC).", "rev-vdW-DF2 relaxation of a slab in our DFT code (64 atoms): 17 s on 16 vCPUs (AMD EPYC).", "rev-vdW-DF2 single point on a slab in our DFT code, with a search for lower electronic states, 3 runs (64 to 78 atoms): 11 to 286 s each on 16 vCPUs (AMD EPYC).", "r²SCAN+rVV10 single point on a slab in our DFT code, with a search for lower electronic states, 2 runs (64 to 78 atoms): 62 to 81 s each on 16 vCPUs (AMD EPYC).", "optB88-vdW single point on a slab in our DFT code, with a search for lower electronic states, 2 runs (64 to 78 atoms): 23 to 41 s each on 16 vCPUs (AMD EPYC).", "RPBE single point on a slab in our DFT code, with a search for lower electronic states, 2 runs (64 to 78 atoms): 15 to 30 s each on 16 vCPUs (AMD EPYC).", "searches for saddles and their ends with a learned potential, and not DFT (78 atoms): 22 s on one shared H100.", "rev-vdW-DF2 force constants of an adsorbate by finite differences in our DFT code, 3 runs (78 atoms): 213 to 298 s each on 16 vCPUs (AMD EPYC)."]}